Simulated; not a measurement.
{"formula": "C3H5N5O3Zn", "space_group": "Cc", "property": "relaxed structure and formation energy", "method": {"name": "r²SCAN+rVV10", "program": "dft", "known_error": "On molecular and organic crystals with hydrogen in our tests, none with a Hubbard U, it put 14 formation energies 0.1 eV per atom below their measured enthalpies, and made volumes 5% too small, on average. Its competing phases and elements may have used any of our builds. Put on one zero, their energies agreed within 0.13 meV per atom in nine of ten, but about one magnetic run in fifty ended in another state."}, "notes": ["The hull is built from a list of measured and predicted phases of these elements, in the same method. Most of those were relaxed by a learned potential and then loosely by DFT, which in a few left the potential's cell as it was.", "The formation energy leaves out zero-point energy, which matters with so much hydrogen, and in our tests those of compounds rich in N–H bonds lay 0.06 to 0.19 eV per atom below their measured enthalpies.", "An organic compound can lie far above the hull and still keep, since its bonds change only over high barriers.", "The groups are judged by their atoms' distances, and leave out bonds to metals.", "A label such as C1 counts that element's sites, in the structure's order.", "The formation energy is relative to hcp Zn, graphite, O₂ molecules, N₂ molecules and H₂ molecules.", "Our list of phases has no other structure of this formula, so none was compared.", "The gap in r²SCAN+rVV10 is typically 20 to 30% too narrow, by our tests."], "values": {"formation_energy_eV_per_atom": -0.587, "energy_above_hull_meV_per_atom": 60, "cohesive_energy_eV_per_atom": 4.65, "band_gap_eV": 5.04, "gap_is_direct": false, "least_direct_gap_eV": 5.06, "density_g_per_cm3": 2.33, "volume_Å3_per_atom": 9.39, "magnetic_order": "none", "covalent_groups_of_non_metals_per_formula_unit": {"C3HN3O3": 1, "N2H4": 1}, "dimensions_of_bonding": 3, "is_polar": true, "nearest_neighbours_Å": {"N–H": 1.02, "C–O": 1.23, "C–N": 1.36, "Zn–N": 1.97}, "neighbours": {"Zn": "4 N at 1.97 to 2.06 Å [ZnN₄ tetrahedron, angles 104 to 115°]", "C1, C2 and C3": "1 O at 1.23 to 1.25 Å and 2 N at 1.36 to 1.38 Å", "O1, O2 and O3": "1 C at 1.23 to 1.25 Å", "N1 and N3": "2 C at 1.36 to 1.37 Å (120° apart) and 1 Zn at 1.97 to 1.98 Å", "N2 and N4": "2 H at 1.02 Å (108 to 109° apart), 1 N at 1.45 Å and 1 Zn at 2.04 to 2.06 Å (N–N–Zn 116 to 117°)", "N5": "1 H at 1.02 Å and 2 C at 1.37 and 1.38 Å (C–N–C 124°)", "H1": "1 N at 1.02 Å, facing 1 O at 1.73 Å (N–H···O 171°)", "H2": "1 N at 1.02 Å, facing 1 O at 2.17 Å (N–H···O 128°)", "H3 and H5": "1 N at 1.02 Å, facing 1 O at 1.88 to 1.91 Å (N–H···O 144 to 151°)", "H4": "1 N at 1.02 Å, facing 1 O at 2.27 Å (N–H···O 140°)"}, "lowest_mixture_of_other_formulas": [{"formula": "C3H6N6", "space_group": "P2_1/c", "share_of_atoms": 0.588, "formation_energy_eV_per_atom": -0.23}, {"formula": "ZnCO3", "space_group": "R-3c", "share_of_atoms": 0.245, "formation_energy_eV_per_atom": -1.623, "structure_is_from": "the Materials Project"}, {"formula": "NH4CH2O2N", "space_group": "Ibam", "share_of_atoms": 0.108, "formation_energy_eV_per_atom": -0.731, "structure_is_from": "the Materials Project"}, {"formula": "N2", "space_group": "P4_2/mnm", "share_of_atoms": 0.039, "formation_energy_eV_per_atom": -0.047, "structure_is_from": "the Materials Project"}, {"formula": "ZnO", "space_group": "P6_3mc", "share_of_atoms": 0.02, "formation_energy_eV_per_atom": -1.665, "structure_is_from": "the Materials Project"}], "energy_above_that_mixture_meV_per_atom": 60}, "measured": ["Measured at 296 K: a = 9.470 Å, b = 9.410 Å, c = 7.994 Å and β = 113.33° (Yang et al., Chemical Science, 2024; COD 1572422). The relaxed volume is 2.3% smaller. In the measured cell, the relaxed fractional coordinates put every atom but H within 0.04 Å of its measured place, and every H within 0.19 Å. A measured place of H is often rough, above all where it was found with X-rays, which hardly see H and put it too near the atom that it is bonded to.", "Measured: volume 9.62 Å³/atom (296 K, diffraction)."], "structure": {"cell": {"a": 9.452, "b": 9.374, "c": 7.844, "beta": 113.2}, "sites": [["Zn", "4a", 0.0001, 0.0876, -0.0004], ["C", "4a", 0.0308, 0.3573, 0.8279], ["C", "4a", 0.2758, 0.2197, 0.2597], ["C", "4a", 0.3125, 0.0143, 0.6742], ["O", "4a", 0.1713, 0.3396, 0.89], ["O", "4a", 0.1874, 0.3143, 0.2716], ["O", "4a", 0.2642, 0.1327, 0.6071], ["N", "4a", 0.2169, 0.0934, 0.175], ["N", "4a", 0.3651, 0.4183, 0.6506], ["N", "4a", 0.4309, 0.2451, 0.3338], ["N", "4a", 0.4461, 0.4035, 0.8494], ["N", "4a", 0.4678, 0.0137, 0.2503], ["H", "4a", 0.0417, 0.4348, 0.2476], ["H", "4a", 0.0444, 0.1535, 0.3749], ["H", "4a", 0.2961, 0.3303, 0.6046], ["H", "4a", 0.2962, 0.4936, 0.125], ["H", "4a", 0.3753, 0.347, 0.8951]], "relaxed_in": "r²SCAN+rVV10", "before_relaxation": {"source": "a measured one from the Crystallography Open Database", "space_group": "Cc", "cell": {"a": 9.47, "b": 9.41, "c": 7.994, "beta": 113.33}, "sites": [["Zn", "4a", 0, 0.0889, 0], ["C", "4a", 0.0303, 0.3561, 0.8283], ["C", "4a", 0.2756, 0.2191, 0.259], ["C", "4a", 0.3138, 0.0125, 0.674], ["O", "4a", 0.1698, 0.3385, 0.8898], ["O", "4a", 0.1863, 0.3121, 0.2712], ["O", "4a", 0.2665, 0.1295, 0.6073], ["N", "4a", 0.217, 0.0939, 0.1735], ["N", "4a", 0.3664, 0.4186, 0.6515], ["N", "4a", 0.4304, 0.2452, 0.3347], ["N", "4a", 0.4459, 0.4054, 0.8484], ["N", "4a", 0.4686, 0.0163, 0.2504], ["H", "4a", 0.0309, 0.4502, 0.2494], ["H", "4a", 0.0328, 0.1422, 0.3715], ["H", "4a", 0.2969, 0.3493, 0.6125], ["H", "4a", 0.3155, 0.4994, 0.1276], ["H", "4a", 0.3878, 0.3522, 0.8882]]}}, "notes_on_the_results": {"notes": ["DFT reaches this structure both by itself and after a learned potential has taken the relaxation's first steps. No distortion of lower symmetry was looked for, except any that an order of spins or orbitals brings, so the crystal may be unstable against one.", "Through its 4 N, Zn shares corners with 4 C. Through their 1 O and 2 N, C1 and C3 each share corners with 1 Zn and 2 C (C–N–C 120 to 124°). Through its 1 O and 2 N, C2 shares corners with 2 Zn and 2 C (C–N–C 120°).", "The relaxed crystal is itself among the listed phases, and the Materials Project or the COD lists a sample in its space group.", "No moments survive from a start with parallel spins.", "The band gap is indirect, from the zone-boundary point k = (1, 0, −0.5) to the zone-boundary point k = (0, 1, 0). The least direct gap lies at the zone-boundary point k = (0, 1, 0). Here k is in the reciprocal axes of the conventional cell."]}, "run_times": {"relaxation_and_ground_state": ["The learned potential PET-MAD, first guess at the structure, which DFT may not use (34 atoms): 17 s on 4 vCPUs (Intel Xeon).", "r²SCAN+rVV10 single point, 3 runs (34 atoms): from 12 s (32 k-points, spin-polarised) to 17 s (128 k-points) on 16 vCPUs (AMD EPYC), summing to 41 s.", "r²SCAN+rVV10 relaxation, 2 runs (34 atoms, 8 steps): 19 s (18 k-points) and 20 s (32 k-points) on 16 vCPUs (AMD EPYC).", "r²SCAN+rVV10 single point with band energies, 2 runs (34 atoms, 36 k-points): 18 s (bands at 37 k-points) and 21 s (bands at 78 k-points) on 16 vCPUs (AMD EPYC).", "Together these used 33 vCPU-minutes."]}}